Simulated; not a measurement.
{"formula": "C10H12Cu2N10O2", "space_group": "P2_1/c", "property": "effective masses", "method": {"name": "r²SCAN+rVV10 without spin–orbit coupling or phonons, as the bare bands' conductivity masses, averaged over each edge's carriers at 300 K", "program": "The DFT code and BoltzTraP2 26.3.1"}, "notes": ["A carrier's mass is the harmonic mean over directions.", "The distance to the next band is the least at one k-point, among the states within 0.1 eV of the edge.", "The moments are held in their order, which a real crystal may have lost at 300 K. Another order, even of nearly the same energy, can halve or double a heavy mass.", "Values are capped at 50 mₑ. A heavier mass is only rough, and the interpolation's noise can make it far too light.", "Coordinates of k are in the reciprocal axes of the conventional cell.", "The remaining notes are on the crystal's structure and ground state.", "r²SCAN binds monovalent Cu in oxides too weakly against divalent Cu and the metal, by about 0.1 eV for each Cu atom in our test against measurement. So it makes Cu₂O unstable against CuO and Cu, though the real one is stable.", "Without a U, the gap in r²SCAN+rVV10 of a compound with moments on an open d shell can be several times too narrow.", "r²SCAN+rVV10 can choose the wrong magnetic order, or give one to a crystal that really has none."], "caution": "Some of these results are doubtful; see the notes after them.", "structure": {"cell": {"a": 6.93, "b": 9.65, "c": 11.488, "beta": 113.86}, "sites": [["Cu", "4e", 0.0721, 0.1333, 0.2163], ["C", "4e", 0.0924, 0.0359, 0.9946], ["C", "4e", 0.1711, 0.672, 0.1127], ["C", "4e", 0.2538, 0.5959, 0.9496], ["C", "4e", 0.3311, 0.1605, 0.6737], ["C", "4e", 0.3541, 0.2156, 0.0986], ["O", "4e", 0.1389, 0.006, 0.9011], ["N", "4e", 0.0928, 0.6737, 0.1856], ["N", "4e", 0.1825, 0.1232, 0.0866], ["N", "4e", 0.2507, 0.5255, 0.8661], ["N", "4e", 0.2856, 0.212, 0.7808], ["N", "4e", 0.273, 0.682, 0.0408], ["H", "4e", 0.2362, 0.1334, 0.8223], ["H", "4e", 0.1952, 0.0992, 0.6129], ["H", "4e", 0.3445, 0.2497, 0.0059], ["H", "4e", 0.4203, 0.2473, 0.3485], ["H", "4e", 0.4714, 0.0946, 0.7055], ["H", "4e", 0.5069, 0.1642, 0.148]], "relaxed_in": "r²SCAN+rVV10", "starting_structure": "a measured one from the Crystallography Open Database"}, "values": {"electron_mass_mₑ": "over 50", "electron_masses_by_direction_mₑ": {"at 11° from [10−1]": "over 50", "at 19° from [101]": "over 50", "along b": "over 50"}, "electron_density_of_states_mass_mₑ": 17, "effective_density_of_conduction_states_at_300_K_per_cm3": 1.8e+21, "conduction_bottom_at": "Γ", "distance_to_the_next_conduction_band_of_its_spin_eV": 0.0, "hole_mass_mₑ": 22, "hole_masses_by_direction_mₑ": {"at 2° from c": 11, "along b": 34, "at 2° from the normal to the bc plane": "over 50"}, "hole_density_of_states_mass_mₑ": 12, "effective_density_of_valence_states_at_300_K_per_cm3": 1e+21, "valence_top_at": "zone-boundary point k = (0.5, 0.5, 0)", "distance_to_the_next_valence_band_of_its_spin_eV": 0.0}, "ground_state": {"method": "r²SCAN+rVV10", "program": "dft", "energy_above_hull_meV_per_atom": 234, "magnetic_order": "antiferromagnetic"}, "notes_on_the_results": {"notes": ["Electrons, whose edge lies at Γ: 59 mₑ at 11° from [10−1], 100 at 19° from [101] and 210 along b, with a harmonic mean of 96. Their density-of-states mass, with all bands and valleys, is 17.0 mₑ. At the edge's own wavevector, the next band of its spin lies 0.05 eV higher. Among the states within 0.1 eV of the edge, that vertical distance falls to zero.", "Holes, whose edge lies at the zone-boundary point k = (0.5, 0.5, 0): 11.0 mₑ at 2° from c, 33.5 along b and 77 at 2° from the normal to the bc plane, with a harmonic mean of 22.5. Their density-of-states mass, with all bands and valleys, is 11.8 mₑ. At the edge's own wavevector, the next band of its spin lies 0.05 eV lower. Among the states within 0.1 eV of the edge, that vertical distance falls to zero.", "The gap of these bands, 1.82 eV, is well under HSE06's, 4.00, but HSE06 can overstate the gaps of such compounds, so either may be the nearer.", "The interpolation failed our checks on a uniform k-mesh of 72 points, so these masses are from one of 216, with any finer points near the band edges.", "The remaining notes are on the crystal's structure and ground state.", "Its volume ends 6% smaller than in the measured structure from which it began. The calculation leaves out thermal and zero-point expansion."], "on_the_method": {"known_error": "We have no test on magnets or on bands as narrow as its electrons' and holes', whose masses depend strongly on the functional, and whose real carriers often hop as small polarons."}}, "run_times": {"this_property": ["r²SCAN+rVV10 single point with band energies, 9 runs (72 atoms, 60 k-points, spin-polarised): from 87 s (bands at 26 k-points) to 6.0 min (bands at 320 k-points) on 16 vCPUs (AMD EPYC), summing to 36 min.", "BoltzTraP2, band interpolation and Boltzmann transport, 2 runs (72 atoms, 12 bands): 5 s (112 irreducible k-points) and 5 s (428 irreducible k-points) on 4 vCPUs (AMD EPYC).", "Together these used 9.5 vCPU-hours."]}}